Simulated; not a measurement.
{"formula": "GdSbSe", "space_group": "P4/nmm", "property": "magnetic ground state among collinear orders", "method": {"name": "r²SCAN+rVV10", "program": "dft", "known_error": "On compounds whose moments are Gd's in our tests, it told rightly whether a magnet has a net moment or is an antiferromagnet in 74 of 88, and gave a net moment to 14 of the 68 antiferromagnets. Its competing phases and elements may have used any of our builds. Put on one zero, their energies agreed within 0.13 meV per atom in nine of ten, but about one magnetic run in fifty ended in another state."}, "notes": ["The moments are spins alone, and a site's is that within a sphere whose radius is about 0.4 of its atom's shortest bond.", "The values with spin–orbit coupling rest on a further run, with no atom moved and the spins started along c. All the others leave it out."], "caution": "Some of these results are doubtful; see the notes after them.", "values": {"magnetic_order": "antiferromagnetic", "kind_of_order_is_decided_in_this_method": true, "net_moment_μB_per_formula_unit": 0.0, "site_moments_μB": {"Gd": [7.02, -7.02]}, "with_spin_orbit": {"sizes_of_spin_moments_μB": {"Gd": 7.0}}, "without_it_on_the_same_k_points": {"sizes_of_spin_moments_μB": {"Gd": 7.02}}, "list_of_orders": [{"order": "the ground state's order (spins opposed in half of the Gd–Gd pairs at 4.15 Å, half at 4.66 Å, all at 5.86 Å and half at 6.04 Å)", "energy_meV_per_magnetic_atom": -6.5}, {"order": "spins opposed in none of the Gd–Gd pairs at 4.15 Å, none at 4.66 Å, none at 5.86 Å and all at 6.04 Å", "energy_meV_per_magnetic_atom": -5.3}, {"order": "spins opposed in none of the Gd–Gd pairs at 4.15 Å, all at 4.66 Å, none at 5.86 Å and all at 6.04 Å", "energy_meV_per_magnetic_atom": -5.1}, {"order": "spins opposed in all of the Gd–Gd pairs at 4.15 Å, half at 4.66 Å, none at 5.86 Å and half at 6.04 Å", "energy_meV_per_magnetic_atom": -3.0}, {"order": "parallel spins", "energy_meV_per_magnetic_atom": 0}]}, "structure": {"origin_choice": 2, "cell": {"a": 4.146, "c": 8.9}, "sites": [["Gd", "2c", 0.25, 0.25, 0.2966], ["Sb", "2a", 0.75, 0.25, 0], ["Se", "2c", 0.25, 0.25, 0.6268]], "relaxed_in": "r²SCAN+rVV10", "starting_structure": "a calculated one from the Alexandria database"}, "ground_state": {"method": "r²SCAN+rVV10", "program": "dft", "energy_above_hull_meV_per_atom": 0}, "notes_on_the_results": {"notes": ["By their coarse meshes of k-points, the list's energies can be several meV off.", "Spins are opposed in half of the Gd–Gd pairs at 4.15 Å and in half at 4.66 Å. The spins form (100) layers 2.1 Å apart, two up and two down. The pairs that Se bridges at over 140° are Gd–Se–Gd at 5.86 Å (154°), all opposed.", "This is the lowest state found from six collinear starts. The list's distances and energies, per Gd, are from rougher runs with fewer k-points, on the structure relaxed from parallel spins. With the full k-points, and relaxed only where that promised a gain, this state lies 6.7 meV per Gd below parallel spins. Relaxing this order promised next to no gain, so its structure is the one to which the parallel start relaxed. The list leaves out further states, from +0.3 up.", "r²SCAN+rVV10 can choose the wrong magnetic order in a metal."]}}